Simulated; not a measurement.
{"formula": "Sr2MgZn2Sn2(PO4)4", "space_group": "P1", "property": "electric field gradients and quadrupole couplings", "method": {"name": "r²SCAN", "program": "dft", "known_error": "In our tests on 74 crystals, 83 quadrupole couplings of various elements lay typically 10% from the measured ones, and within 25% four times in five, though small ones can be far off."}, "notes": ["The gradients are for atoms at rest. Vzz is the tensor's principal value of largest size. A coupling is the size of eQVzz/h, for the isotope's tabulated quadrupole moment Q (Stone, IAEA, INDC(NDS)-0833, 2021). A site's number counts its element's sites in the structure's order.", "Spin–orbit coupling is left out, which can move the gradients at and beside Sn. In our tests it moved some heavy elements' by next to nothing, and Bi's in Bi₂Se₃ by over half.", "The remaining notes are on the crystal's structure and ground state.", "The gap in r²SCAN is typically 20 to 30% too narrow, by our tests."], "caution": "Some of these results are doubtful; see the notes after them.", "structure": {"cell": {"a": 5.262, "b": 8.013, "c": 9.887, "alpha": 105.26, "beta": 94.44, "gamma": 90.56}, "sites": [["Sr", "1a", 0, 0, 0], ["Sr", "1a", 0.45, 0.445, 0.9555], ["Mg", "1a", 0.4319, 0.3978, 0.5849], ["Zn", "1a", 0.0101, 0.6747, 0.6902], ["Zn", "1a", 0.5243, 0.8653, 0.305], ["Sn", "1a", 0.8188, 0.8735, 0.5313], ["Sn", "1a", 0.9884, 0.4261, 0.3074], ["P", "1a", 0.4689, 0.2099, 0.2358], ["P", "1a", 0.5119, 0.7974, 0.7479], ["P", "1a", 0.9531, 0.2793, 0.7215], ["P", "1a", 1.0029, 0.6995, 0.1565], ["O", "1a", 0.048, 0.2458, 0.8612], ["O", "1a", 0.1261, 0.4323, 0.6993], ["O", "1a", 0.1515, 0.6741, 0.0282], ["O", "1a", 0.1917, 0.7172, 0.2892], ["O", "1a", 0.2728, 0.8333, 0.8274], ["O", "1a", 0.2725, 0.309, 0.1601], ["O", "1a", 0.3572, 0.0261, 0.2062], ["O", "1a", 0.4509, 0.6486, 0.6127], ["O", "1a", 0.5009, 0.3003, 0.3926], ["O", "1a", 0.5958, 0.9618, 0.7075], ["O", "1a", 0.6758, 0.3401, 0.7238], ["O", "1a", 0.7254, 0.215, 0.1709], ["O", "1a", 0.7316, 0.7418, 0.8378], ["O", "1a", 0.8175, 0.8475, 0.1677], ["O", "1a", 0.83, 0.5346, 0.1494], ["O", "1a", 0.9891, 0.1268, 0.5927]], "relaxed_in": "r²SCAN", "starting_structure": "a calculated one from the Alexandria database"}, "values": {"sites": {"Sr1": {"Vzz_1e21_V_per_m2": 6.59, "asymmetry": 0.64, "isotope": "87Sr", "quadrupole_coupling_size_MHz": 48.6, "highest_NQR_line_MHz": 7.83}, "Sr2": {"Vzz_1e21_V_per_m2": 6.88, "asymmetry": 0.51, "isotope": "87Sr", "quadrupole_coupling_size_MHz": 50.7, "highest_NQR_line_MHz": 8.27}, "Mg": {"Vzz_1e21_V_per_m2": 1.8, "asymmetry": 0.79, "isotope": "25Mg", "quadrupole_coupling_size_MHz": 8.66, "highest_NQR_line_MHz": 2.37}, "Zn1": {"Vzz_1e21_V_per_m2": -4.47, "asymmetry": 0.24, "Vzz_axis": "at 68° to its shortest bond (to O)", "isotope": "67Zn", "quadrupole_coupling_size_MHz": 13.2, "highest_NQR_line_MHz": 3.91}, "Zn2": {"Vzz_1e21_V_per_m2": 8.62, "asymmetry": 0.77, "Vzz_axis": "at 64° to its shortest bond (to O)", "isotope": "67Zn", "quadrupole_coupling_size_MHz": 25.4, "highest_NQR_line_MHz": 6.98}, "Sn1": {"Vzz_1e21_V_per_m2": -54.1, "asymmetry": 0.48}, "Sn2": {"Vzz_1e21_V_per_m2": -27.3, "asymmetry": 0.17}, "P1": {"Vzz_1e21_V_per_m2": 1.57, "asymmetry": 0.72}, "P2": {"Vzz_1e21_V_per_m2": 1.18, "asymmetry": 0.61}, "P3": {"Vzz_1e21_V_per_m2": 2.85, "asymmetry": 0.76}, "P4": {"Vzz_1e21_V_per_m2": 3.03, "asymmetry": 0.81}, "O1": {"Vzz_1e21_V_per_m2": 8.25, "asymmetry": 0.2, "isotope": "17O", "quadrupole_coupling_size_MHz": 5.11, "highest_NQR_line_MHz": 1.52}, "O2": {"Vzz_1e21_V_per_m2": 8.65, "asymmetry": 0.48, "isotope": "17O", "quadrupole_coupling_size_MHz": 5.35, "highest_NQR_line_MHz": 1.54}, "O3": {"Vzz_1e21_V_per_m2": 7.48, "asymmetry": 0.28, "isotope": "17O", "quadrupole_coupling_size_MHz": 4.63, "highest_NQR_line_MHz": 1.37}, "O4": {"Vzz_1e21_V_per_m2": 7.55, "asymmetry": 0.66, "isotope": "17O", "quadrupole_coupling_size_MHz": 4.68, "highest_NQR_line_MHz": 1.31}, "O5": {"Vzz_1e21_V_per_m2": 7.54, "asymmetry": 0.8, "isotope": "17O", "quadrupole_coupling_size_MHz": 4.66, "highest_NQR_line_MHz": 1.28}, "O6": {"Vzz_1e21_V_per_m2": 7.47, "asymmetry": 0.78, "isotope": "17O", "quadrupole_coupling_size_MHz": 4.63, "highest_NQR_line_MHz": 1.27}, "O7": {"Vzz_1e21_V_per_m2": 7.8, "asymmetry": 0.67, "isotope": "17O", "quadrupole_coupling_size_MHz": 4.83, "highest_NQR_line_MHz": 1.35}, "O8": {"Vzz_1e21_V_per_m2": 8.19, "asymmetry": 0.25, "isotope": "17O", "quadrupole_coupling_size_MHz": 5.07, "highest_NQR_line_MHz": 1.5}, "O9": {"Vzz_1e21_V_per_m2": 8.78, "asymmetry": 0.1, "isotope": "17O", "quadrupole_coupling_size_MHz": 5.43, "highest_NQR_line_MHz": 1.63}, "O10": {"Vzz_1e21_V_per_m2": 7.61, "asymmetry": 1.0, "isotope": "17O", "quadrupole_coupling_size_MHz": 4.71, "highest_NQR_line_MHz": 1.25}, "O11": {"Vzz_1e21_V_per_m2": 9.16, "asymmetry": 0.27, "isotope": "17O", "quadrupole_coupling_size_MHz": 5.67, "highest_NQR_line_MHz": 1.68}, "O12": {"Vzz_1e21_V_per_m2": 8.14, "asymmetry": 0.65, "isotope": "17O", "quadrupole_coupling_size_MHz": 5.04, "highest_NQR_line_MHz": 1.41}, "O13": {"Vzz_1e21_V_per_m2": 6.73, "asymmetry": 0.63, "isotope": "17O", "quadrupole_coupling_size_MHz": 4.16, "highest_NQR_line_MHz": 1.17}, "O14": {"Vzz_1e21_V_per_m2": 7.9, "asymmetry": 0.45, "isotope": "17O", "quadrupole_coupling_size_MHz": 4.89, "highest_NQR_line_MHz": 1.41}, "O15": {"Vzz_1e21_V_per_m2": 6.99, "asymmetry": 0.99, "isotope": "17O", "quadrupole_coupling_size_MHz": 4.33, "highest_NQR_line_MHz": 1.15}, "O16": {"Vzz_1e21_V_per_m2": 10.4, "asymmetry": 0.49, "isotope": "17O", "quadrupole_coupling_size_MHz": 6.43, "highest_NQR_line_MHz": 1.85}}}, "ground_state": {"method": "r²SCAN", "program": "dft", "energy_above_hull_meV_per_atom": 112, "magnetic_order": "none"}, "notes_on_the_results": {"notes": ["Where the asymmetry is near 1, Vzz's sign and axis say little.", "The remaining notes are on the crystal's structure and ground state.", "Started from a learned potential's guess instead, DFT relaxes the crystal into another form, with space group P1 and 14.83 Å³ per atom, which is 4 meV per atom lower.", "Another structure of this formula, one from the Materials Project in space group P1 too but with its atoms arranged differently, lies 7 meV per atom below the crystal."]}, "run_times": {"this_property": ["r²SCAN single point with electric field gradients (27 atoms, 105 k-points): 43 s on 16 vCPUs (Intel Xeon)."]}}